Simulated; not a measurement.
{"formula": "HfPtZn", "space_group": "P-62m", "property": "Bader charges", "method": {"name": "r²SCAN, with Bader's analysis of the density", "program": "our DFT code", "known_error": "In our tests on over 100 crystals, our DFT code's and VASP's mean charges of an element differed by 0.01 e in the median, and by about 0.3 e at most, in perchlorates, where our DFT code's match a calculation with all the electrons."}, "notes": ["Sites are numbered by element in the order of the structure's list, and are given only where an element's atoms differ by 0.05 e or more.", "A Bader charge is not an oxidation state: in a salt it's usually smaller, and in an alloy it also counts how the atoms share the space.", "Our own script averages the atoms' charges, and gives any maximum of the density on a bond between two like atoms of a non-metal or metalloid to those atoms.", "Electrons between the atoms, as in an electride, count as an atom's unless the density has a maximum there.", "The values leave out spin–orbit coupling."], "values": {"mean_charges_e": {"Hf": 1.81, "Pt": -1.88, "Zn": 0.07}, "charges_of_unlike_sites_e": {"Pt1": -1.57, "Pt2": -2.04}, "mean_basin_volumes_Å3": {"Hf": 13.5, "Pt": 23.8, "Zn": 13.8}}, "structure": {"cell": {"a": 7.132, "c": 3.481}, "sites": [["Hf", "3f", 0.3964, 0, 0], ["Pt", "1a", 0, 0, 0], ["Pt", "2d", "1/3", "2/3", 0.5], ["Zn", "3g", 0.7327, 0, 0.5]], "relaxed_in": "r²SCAN", "starting_structure": "a calculated one from the Open Quantum Materials Database"}, "ground_state": {"method": "r²SCAN", "program": "our DFT code", "energy_above_hull_meV_per_atom": 31, "magnetic_order": "none"}, "notes_on_the_results": {"notes": ["The remaining notes are on the crystal's structure and ground state.", "The crystal lies 31 meV per atom above another structure of this formula, one built by analogy with a form of HfPdZn, in space group Cmcm."]}, "run_times": {"this_property": ["Our DFT code, r²SCAN single point with Bader charges (9 atoms, 686 k-points): 74 s on 4 vCPUs (Intel Xeon)."]}}